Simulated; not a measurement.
{"series": "Ru in the voids of amorphous conductors", "what_changes": "the host", "about": "These values are gathered from the members' own records, and the series may have further members that aren't given here. A pair of members is compared in the methods that have both. The methods disagree on it if two put it in opposite orders, each by more than any stated margin, and it's otherwise too close to tell if one is within that margin. Signs are counted likewise. A percentage is null where the mean size is within the margin. Agreement between methods doesn't show that they're right.", "quantities": [{"quantity": "the mean solution energy of an extra atom that was put into a void, against its element, in eV", "methods_and_checks": [{"for": ["amorphous Al₆₀Ti₄₀", "amorphous Co₅₀Ta₅₀", "amorphous Co₅₀Ti₅₀", "amorphous Co₅₀Zr₅₀", "amorphous Co₅₅W₄₅", "amorphous Cu₅₀Ta₅₀", "amorphous Cu₅₀Zr₅₀", "amorphous Ir₄₅Ta₅₅", "amorphous Ni₅₀Ta₅₀", "amorphous Ni₅₀Zr₅₀", "amorphous Ni₅₅W₄₅", "amorphous Ni₆₀Nb₄₀", "amorphous Ru₅₀Ta₅₀", "amorphous Ru₅₀Ti₅₀", "amorphous Ru₅₀Zr₅₀", "amorphous Ru₇₀Ta₃₀", "amorphous Ti₆₀Ni₄₀"], "about": "Plane-wave PAW DFT, on paths that a learned potential proposed, in cells of 100 to 120 atoms that learned potentials quenched. The other methods are single points on them, and PBEsol's and RPBE's are scaled to their own volumes. This missed its check. In 16 scored cases in glasses of metals alone, the main method's mean barrier was on average 48% from the measured activation energy of diffusion (Hahn et al., 1987; Dörner and Mehrer, 1991; Sharma et al., 1994; Faupel et al., 2003; Rigoni et al., 2024), and too low in all, where our mark was 20%. So these single hops' barriers and rates shouldn't be taken for those of long-range diffusion. Changes between guests in one glass were off by a mean of 0.18 eV, or 65% of their measured size, and 8 of the 8 over 0.3 eV had the right sign. Ag's mean barrier in CuZr was 32% over a doubtful measurement that we had set aside beforehand. No solution energy was checked. Sites differ, so in nitrides and carbides a case's mean solution energy has a standard error of about 0.24 eV (34% of its typical size), and its mean barrier one of 0.23 eV (18%). In other hosts those are 0.16 eV (26%) and 0.18 eV (16%)."}, {"for": ["amorphous Co₂₀Fe₆₀B₂₀", "amorphous Co₆₉W₁₄P₁₇", "amorphous Ni₈₀P₂₀", "amorphous Pd₈₀Si₂₀", "amorphous Ru₇₂B₂₈", "amorphous Ru₈₀P₂₀"], "about": "Plane-wave PAW DFT, on paths that a learned potential proposed, in cells of 100 to 120 atoms that learned potentials quenched. The other methods are single points on them, and PBEsol's and RPBE's are scaled to their own volumes. This missed its check. In 16 scored cases in Pd–Cu–Si and Fe–Ni–B glasses, the main method's mean barrier was on average 58% from the measured activation energy of diffusion (as tabulated by Faupel et al., Rev. Mod. Phys., 2003), and too low in all, where our mark was 25%. So these single hops' barriers and rates shouldn't be taken for those of long-range diffusion. Changes between guests in one glass were off by a mean of 0.84 eV, or 95% of their measured size, and 29 of the 45 over 0.3 eV had the right sign. No solution energy was checked. Sites differ, so in nitrides and carbides a case's mean solution energy has a standard error of about 0.24 eV (34% of its typical size), and its mean barrier one of 0.23 eV (18%). In other hosts those are 0.16 eV (26%) and 0.18 eV (16%)."}, {"for": ["amorphous Hf₄₁Si₁₁N₄₈", "amorphous MoN", "amorphous Mo₂C", "amorphous Mo₃₆Si₁₈N₄₆", "amorphous NbN", "amorphous Ru₃₇Ta₃₇N₂₆", "amorphous Ru₄₆W₂₈N₂₆", "amorphous TaB₂", "amorphous TaC", "amorphous TaN", "amorphous Ta₂N", "amorphous Ta₃₆Si₁₄N₅₀", "amorphous Ta₃₉Al₁₄N₄₇", "amorphous Ta₄N", "amorphous Ta₄N₅", "amorphous Ta₄₀W₃₅Si₂₅", "amorphous Ta₅₀C₂₅N₂₅", "amorphous Ta₅₀N₃₂O₁₈", "amorphous Ta₅₀Si₂₀N₃₀", "amorphous Ta₇₅Si₂₅", "amorphous TiB₂", "amorphous TiN", "amorphous TiSi", "amorphous Ti₃₅Al₁₅N₅₀", "amorphous Ti₃₅Si₂₂N₄₃", "amorphous Ti₃₇Al₂₇C₃₆", "amorphous Ti₃₈B₂₅N₃₇", "amorphous Ti₄₂C₁₇N₄₁", "amorphous Ti₄₂Si₈N₅₀", "amorphous Ti₄₇N₃₃O₂₀", "amorphous VN", "amorphous WN", "amorphous WSi₂", "amorphous W₂C", "amorphous W₂N", "amorphous W₃₆Si₁₄N₅₀", "amorphous W₃₉Si₂₃N₃₈", "amorphous W₄N", "amorphous W₅₀Si₂₀N₃₀", "amorphous W₆₄B₂₀N₁₆", "amorphous ZrB₂", "amorphous Zr₄₁Si₁₁N₄₈"], "about": "Plane-wave PAW DFT, on paths that a learned potential proposed, in cells of 100 to 120 atoms that learned potentials quenched. The other methods are single points on them, and PBEsol's and RPBE's are scaled to their own volumes. This missed its check. It rests on three loose measurements of Cu's activation energy, with a mark of 25% on average. The last probably includes the energy of solution, and our mean top over the element is 58% under it. We found no value that we could use for amorphous Ta–N, Ta–Si–N, Ti–Si–N, W–N or a carbide. In 32 scored cases in metallic glasses the same barrier was on average 53% off, and too low in all. So these single hops' barriers and rates shouldn't be taken for those of long-range diffusion. No solution energy was checked. Sites differ, so in nitrides and carbides a case's mean solution energy has a standard error of about 0.24 eV (34% of its typical size), and its mean barrier one of 0.23 eV (18%). In other hosts those are 0.16 eV (26%) and 0.18 eV (16%)."}], "members": [{"member": "amorphous Al₆₀Ti₄₀"}, {"member": "amorphous Co₂₀Fe₆₀B₂₀"}, {"member": "amorphous Co₅₀Ta₅₀"}, {"member": "amorphous Co₅₀Ti₅₀"}, {"member": "amorphous Co₅₀Zr₅₀"}, {"member": "amorphous Co₅₅W₄₅"}, {"member": "amorphous Co₆₉W₁₄P₁₇"}, {"member": "amorphous Cu₅₀Ta₅₀", "note": "In 5 of 6 places it took a host atom's site. Its record has doubts on 1 of 6 places.", "r²SCAN": 0.09, "PBEsol": 0.22, "RPBE": 0.17}, {"member": "amorphous Cu₅₀Zr₅₀", "note": "In 1 of 6 places it took a host atom's site. Its record has doubts on 1 of 6 places.", "r²SCAN": -0.7, "PBEsol": -0.5, "RPBE": -0.62}, {"member": "amorphous Hf₄₁Si₁₁N₄₈", "note": "In 1 of 6 places it took a host atom's site.", "PBEsol": -0.09, "RPBE": 0.03}, {"member": "amorphous Ir₄₅Ta₅₅", "note": "In 2 of 6 places it took a host atom's site.", "r²SCAN": -0.02, "PBEsol": -0.08, "RPBE": -0.04}, {"member": "amorphous MoN"}, {"member": "amorphous Mo₂C", "note": "In 3 of 6 places it took a host atom's site.", "r²SCAN": 0.85, "RPBE": 0.87}, {"member": "amorphous Mo₃₆Si₁₈N₄₆"}, {"member": "amorphous NbN", "note": "In 2 of 6 places it took a host atom's site. Its record has doubts on 2 of 6 places.", "r²SCAN": 0.5, "PBEsol": 0.31, "RPBE": 0.63}, {"member": "amorphous Ni₅₀Ta₅₀", "note": "In 6 of 6 places it took a host atom's site.", "r²SCAN": -0.17, "PBEsol": -0.06, "RPBE": -0.1}, {"member": "amorphous Ni₅₀Zr₅₀", "note": "In 2 of 6 places it took a host atom's site. Its record has doubts on 1 of 6 places.", "PBEsol": -0.27, "RPBE": -0.34}, {"member": "amorphous Ni₅₅W₄₅", "note": "In 6 of 6 places it took a host atom's site.", "r²SCAN": -0.02, "PBEsol": 0.02, "RPBE": 0.08}, {"member": "amorphous Ni₆₀Nb₄₀", "note": "In 5 of 6 places it took a host atom's site.", "r²SCAN": 0.04, "PBEsol": 0.15, "RPBE": 0.08}, {"member": "amorphous Ni₈₀P₂₀"}, {"member": "amorphous Pd₈₀Si₂₀", "note": "In 1 of 6 places it took a host atom's site. Its record has doubts on 5 of 6 places.", "PBEsol": 1.57, "RPBE": 1.49}, {"member": "amorphous Ru₃₇Ta₃₇N₂₆", "note": "In 1 of 6 places it took a host atom's site.", "r²SCAN": 1.19, "PBEsol": 1.08, "RPBE": 1.13}, {"member": "amorphous Ru₄₆W₂₈N₂₆", "note": "In 1 of 6 places it took a host atom's site. Its record has doubts on 2 of 6 places.", "r²SCAN": 0.78, "PBEsol": 0.59, "RPBE": 0.88}, {"member": "amorphous Ru₅₀Ta₅₀", "note": "In 3 of 6 places it took a host atom's site.", "PBEsol": 0.23, "RPBE": 0.17}, {"member": "amorphous Ru₅₀Ti₅₀", "note": "In 2 of 6 places it took a host atom's site. Its record has doubts on 4 of 6 places.", "r²SCAN": -0.46, "PBEsol": -0.42}, {"member": "amorphous Ru₅₀Zr₅₀", "note": "In 1 of 6 places it took a host atom's site.", "r²SCAN": -0.11, "PBEsol": -0.17}, {"member": "amorphous Ru₇₀Ta₃₀", "note": "In 3 of 6 places it took a host atom's site. Its record has doubts on 1 of 6 places.", "r²SCAN": 0.16, "PBEsol": 0.08, "RPBE": 0.11}, {"member": "amorphous Ru₇₂B₂₈", "note": "In 3 of 6 places it took a host atom's site. Its record has doubts on 3 of 6 places.", "PBEsol": 0.67, "RPBE": 0.66}, {"member": "amorphous Ru₈₀P₂₀", "note": "In 1 of 6 places it took a host atom's site.", "PBEsol": 0.67}, {"member": "amorphous TaB₂", "note": "In 2 of 6 places it took a host atom's site.", "r²SCAN": -0.27, "PBEsol": -0.47, "RPBE": -0.3}, {"member": "amorphous TaC", "note": "Its record has doubts on 4 of 6 places.", "PBEsol": -0.52}, {"member": "amorphous TaN", "note": "Its record has doubts on 2 of 6 places.", "PBEsol": 0.58}, {"member": "amorphous Ta₂N", "note": "In 1 of 6 places it took a host atom's site. Its record has doubts on 2 of 6 places.", "r²SCAN": -0.07, "PBEsol": -0.22, "RPBE": -0.05}, {"member": "amorphous Ta₃₆Si₁₄N₅₀", "note": "Its record has doubts on 2 of 6 places.", "r²SCAN": 0.47, "PBEsol": 0.33, "RPBE": 0.58}, {"member": "amorphous Ta₃₉Al₁₄N₄₇", "note": "In 2 of 6 places it took a host atom's site.", "r²SCAN": 1.47, "PBEsol": 1.25, "RPBE": 1.47}, {"member": "amorphous Ta₄N", "RPBE": -0.74}, {"member": "amorphous Ta₄N₅", "note": "Its record has doubts on 2 of 6 places.", "r²SCAN": 0.86, "PBEsol": 0.7, "RPBE": 1.03}, {"member": "amorphous Ta₄₀W₃₅Si₂₅", "note": "Its record has doubts on 3 of 6 places.", "r²SCAN": -0.07, "PBEsol": -0.02, "RPBE": -0.02}, {"member": "amorphous Ta₅₀C₂₅N₂₅", "note": "Its record has doubts on 2 of 6 places.", "r²SCAN": 0.23, "PBEsol": -0.03, "RPBE": 0.29}, {"member": "amorphous Ta₅₀N₃₂O₁₈", "note": "Its record has doubts on 4 of 6 places.", "RPBE": 0.96}, {"member": "amorphous Ta₅₀Si₂₀N₃₀", "note": "In 3 of 6 places it took a host atom's site.", "PBEsol": -0.17, "RPBE": -0.16}, {"member": "amorphous Ta₇₅Si₂₅", "note": "Its record has doubts on 1 of 6 places.", "r²SCAN": 0.3, "PBEsol": 0.34, "RPBE": 0.27}, {"member": "amorphous TiB₂", "note": "In 2 of 6 places it took a host atom's site. Its record has doubts on 4 of 6 places.", "r²SCAN": -1.06, "PBEsol": -1.16, "RPBE": -1.01}, {"member": "amorphous TiN", "note": "Its record has doubts on 1 of 4 places.", "r²SCAN": 0.99, "PBEsol": 0.75, "RPBE": 1.08}, {"member": "amorphous TiSi", "note": "In 1 of 6 places it took a host atom's site. Its record has doubts on 1 of 6 places.", "r²SCAN": -1.14, "PBEsol": -0.97, "RPBE": -1.03}, {"member": "amorphous Ti₃₅Al₁₅N₅₀", "r²SCAN": 1.35, "PBEsol": 1.13, "RPBE": 1.45}, {"member": "amorphous Ti₃₅Si₂₂N₄₃"}, {"member": "amorphous Ti₃₇Al₂₇C₃₆", "note": "In 1 of 6 places it took a host atom's site. Its record has doubts on 1 of 6 places.", "r²SCAN": -0.96, "PBEsol": -0.87, "RPBE": -0.83}, {"member": "amorphous Ti₃₈B₂₅N₃₇", "note": "In 1 of 6 places it took a host atom's site.", "PBEsol": -0.13, "RPBE": 0.29}, {"member": "amorphous Ti₄₂C₁₇N₄₁", "PBEsol": 0.47, "RPBE": 0.9}, {"member": "amorphous Ti₄₂Si₈N₅₀", "note": "Its record has doubts on 1 of 6 places.", "r²SCAN": 0.75, "PBEsol": 0.52}, {"member": "amorphous Ti₄₇N₃₃O₂₀", "PBEsol": 1.48, "RPBE": 1.81}, {"member": "amorphous Ti₆₀Ni₄₀"}, {"member": "amorphous VN"}, {"member": "amorphous WN", "note": "Its record has doubts on 1 of 6 places.", "RPBE": 0.9}, {"member": "amorphous WSi₂", "note": "In 1 of 6 places it took a host atom's site.", "r²SCAN": -1.52, "PBEsol": -1.51, "RPBE": -1.39}, {"member": "amorphous W₂C", "note": "In 2 of 6 places it took a host atom's site. Its record has doubts on 2 of 6 places.", "PBEsol": 0.19}, {"member": "amorphous W₂N"}, {"member": "amorphous W₃₆Si₁₄N₅₀", "note": "Its record has doubts on 1 of 6 places.", "r²SCAN": 0.86, "RPBE": 1.01}, {"member": "amorphous W₃₉Si₂₃N₃₈", "note": "In 1 of 6 places it took a host atom's site. Its record has doubts on 4 of 6 places.", "PBEsol": 0.12, "RPBE": 0.48}, {"member": "amorphous W₄N", "note": "In 1 of 6 places it took a host atom's site. Its record has doubts on 2 of 6 places.", "PBEsol": 0.6, "RPBE": 0.67}, {"member": "amorphous W₅₀Si₂₀N₃₀", "note": "In 1 of 6 places it took a host atom's site. Its record has doubts on 1 of 6 places.", "r²SCAN": 0.16, "PBEsol": 0.07}, {"member": "amorphous W₆₄B₂₀N₁₆", "note": "In 2 of 6 places it took a host atom's site. Its record has doubts on 1 of 6 places.", "r²SCAN": 0.13, "PBEsol": 0.05, "RPBE": 0.19}, {"member": "amorphous ZrB₂", "note": "In 1 of 6 places it took a host atom's site. Its record has doubts on 1 of 6 places.", "r²SCAN": -0.34, "PBEsol": -0.43, "RPBE": -0.32}, {"member": "amorphous Zr₄₁Si₁₁N₄₈", "r²SCAN": 0.42, "PBEsol": 0.35, "RPBE": 0.59}]}, {"quantity": "the mean barrier of the lowest single hop that was found from where it came to rest, in eV", "methods_and_checks": [{"for": ["amorphous Al₆₀Ti₄₀", "amorphous Co₅₀Ta₅₀", "amorphous Co₅₀Ti₅₀", "amorphous Co₅₀Zr₅₀", "amorphous Co₅₅W₄₅", "amorphous Cu₅₀Ta₅₀", "amorphous Cu₅₀Zr₅₀", "amorphous Ir₄₅Ta₅₅", "amorphous Ni₅₀Ta₅₀", "amorphous Ni₅₀Zr₅₀", "amorphous Ni₅₅W₄₅", "amorphous Ni₆₀Nb₄₀", "amorphous Ru₅₀Ta₅₀", "amorphous Ru₅₀Ti₅₀", "amorphous Ru₅₀Zr₅₀", "amorphous Ru₇₀Ta₃₀", "amorphous Ti₆₀Ni₄₀"], "about": "Plane-wave PAW DFT, on paths that a learned potential proposed, in cells of 100 to 120 atoms that learned potentials quenched. The other methods are single points on them, and PBEsol's and RPBE's are scaled to their own volumes. This missed its check. In 16 scored cases in glasses of metals alone, the main method's mean barrier was on average 48% from the measured activation energy of diffusion (Hahn et al., 1987; Dörner and Mehrer, 1991; Sharma et al., 1994; Faupel et al., 2003; Rigoni et al., 2024), and too low in all, where our mark was 20%. So these single hops' barriers and rates shouldn't be taken for those of long-range diffusion. Changes between guests in one glass were off by a mean of 0.18 eV, or 65% of their measured size, and 8 of the 8 over 0.3 eV had the right sign. Ag's mean barrier in CuZr was 32% over a doubtful measurement that we had set aside beforehand. No solution energy was checked. Sites differ, so in nitrides and carbides a case's mean solution energy has a standard error of about 0.24 eV (34% of its typical size), and its mean barrier one of 0.23 eV (18%). In other hosts those are 0.16 eV (26%) and 0.18 eV (16%)."}, {"for": ["amorphous Co₂₀Fe₆₀B₂₀", "amorphous Co₆₉W₁₄P₁₇", "amorphous Ni₈₀P₂₀", "amorphous Pd₈₀Si₂₀", "amorphous Ru₇₂B₂₈", "amorphous Ru₈₀P₂₀"], "about": "Plane-wave PAW DFT, on paths that a learned potential proposed, in cells of 100 to 120 atoms that learned potentials quenched. The other methods are single points on them, and PBEsol's and RPBE's are scaled to their own volumes. This missed its check. In 16 scored cases in Pd–Cu–Si and Fe–Ni–B glasses, the main method's mean barrier was on average 58% from the measured activation energy of diffusion (as tabulated by Faupel et al., Rev. Mod. Phys., 2003), and too low in all, where our mark was 25%. So these single hops' barriers and rates shouldn't be taken for those of long-range diffusion. Changes between guests in one glass were off by a mean of 0.84 eV, or 95% of their measured size, and 29 of the 45 over 0.3 eV had the right sign. No solution energy was checked. Sites differ, so in nitrides and carbides a case's mean solution energy has a standard error of about 0.24 eV (34% of its typical size), and its mean barrier one of 0.23 eV (18%). In other hosts those are 0.16 eV (26%) and 0.18 eV (16%)."}, {"for": ["amorphous Hf₄₁Si₁₁N₄₈", "amorphous MoN", "amorphous Mo₂C", "amorphous Mo₃₆Si₁₈N₄₆", "amorphous NbN", "amorphous Ru₃₇Ta₃₇N₂₆", "amorphous Ru₄₆W₂₈N₂₆", "amorphous TaB₂", "amorphous TaC", "amorphous TaN", "amorphous Ta₂N", "amorphous Ta₃₆Si₁₄N₅₀", "amorphous Ta₃₉Al₁₄N₄₇", "amorphous Ta₄N", "amorphous Ta₄N₅", "amorphous Ta₄₀W₃₅Si₂₅", "amorphous Ta₅₀C₂₅N₂₅", "amorphous Ta₅₀N₃₂O₁₈", "amorphous Ta₅₀Si₂₀N₃₀", "amorphous Ta₇₅Si₂₅", "amorphous TiB₂", "amorphous TiN", "amorphous TiSi", "amorphous Ti₃₅Al₁₅N₅₀", "amorphous Ti₃₅Si₂₂N₄₃", "amorphous Ti₃₇Al₂₇C₃₆", "amorphous Ti₃₈B₂₅N₃₇", "amorphous Ti₄₂C₁₇N₄₁", "amorphous Ti₄₂Si₈N₅₀", "amorphous Ti₄₇N₃₃O₂₀", "amorphous VN", "amorphous WN", "amorphous WSi₂", "amorphous W₂C", "amorphous W₂N", "amorphous W₃₆Si₁₄N₅₀", "amorphous W₃₉Si₂₃N₃₈", "amorphous W₄N", "amorphous W₅₀Si₂₀N₃₀", "amorphous W₆₄B₂₀N₁₆", "amorphous ZrB₂", "amorphous Zr₄₁Si₁₁N₄₈"], "about": "Plane-wave PAW DFT, on paths that a learned potential proposed, in cells of 100 to 120 atoms that learned potentials quenched. The other methods are single points on them, and PBEsol's and RPBE's are scaled to their own volumes. This missed its check. It rests on three loose measurements of Cu's activation energy, with a mark of 25% on average. The last probably includes the energy of solution, and our mean top over the element is 58% under it. We found no value that we could use for amorphous Ta–N, Ta–Si–N, Ti–Si–N, W–N or a carbide. In 32 scored cases in metallic glasses the same barrier was on average 53% off, and too low in all. So these single hops' barriers and rates shouldn't be taken for those of long-range diffusion. No solution energy was checked. Sites differ, so in nitrides and carbides a case's mean solution energy has a standard error of about 0.24 eV (34% of its typical size), and its mean barrier one of 0.23 eV (18%). In other hosts those are 0.16 eV (26%) and 0.18 eV (16%)."}], "members": [{"member": "amorphous Al₆₀Ti₄₀"}, {"member": "amorphous Co₂₀Fe₆₀B₂₀"}, {"member": "amorphous Co₅₀Ta₅₀"}, {"member": "amorphous Co₅₀Ti₅₀"}, {"member": "amorphous Co₅₀Zr₅₀"}, {"member": "amorphous Co₅₅W₄₅"}, {"member": "amorphous Co₆₉W₁₄P₁₇"}, {"member": "amorphous Cu₅₀Ta₅₀", "note": "In 5 of 6 places it took a host atom's site. Its record has doubts on 1 of 6 places.", "r²SCAN": 1.07, "PBEsol": 1.04, "RPBE": 0.87}, {"member": "amorphous Cu₅₀Zr₅₀", "note": "In 1 of 6 places it took a host atom's site. Its record has doubts on 1 of 6 places.", "r²SCAN": 0.75, "PBEsol": 0.66, "RPBE": 0.62}, {"member": "amorphous Hf₄₁Si₁₁N₄₈", "note": "In 1 of 6 places it took a host atom's site.", "r²SCAN": 1.69, "PBEsol": 1.48, "RPBE": 1.56}, {"member": "amorphous Ir₄₅Ta₅₅", "note": "In 2 of 6 places it took a host atom's site.", "r²SCAN": 1.35, "PBEsol": 1.39, "RPBE": 1.28}, {"member": "amorphous MoN", "note": "In 1 of 6 places it took a host atom's site. Its record has doubts on 1 of 6 places.", "r²SCAN": 1.43, "PBEsol": 1.38, "RPBE": 1.31}, {"member": "amorphous Mo₂C", "note": "In 3 of 6 places it took a host atom's site.", "r²SCAN": 2.09, "PBEsol": 2.26, "RPBE": 1.96}, {"member": "amorphous Mo₃₆Si₁₈N₄₆"}, {"member": "amorphous NbN", "note": "In 2 of 6 places it took a host atom's site. Its record has doubts on 2 of 6 places.", "PBEsol": 1.75, "RPBE": 1.55}, {"member": "amorphous Ni₅₀Ta₅₀", "note": "In 6 of 6 places it took a host atom's site.", "PBEsol": 1.65, "RPBE": 1.48}, {"member": "amorphous Ni₅₀Zr₅₀", "note": "In 2 of 6 places it took a host atom's site. Its record has doubts on 1 of 6 places.", "PBEsol": 0.76, "RPBE": 0.67}, {"member": "amorphous Ni₅₅W₄₅", "note": "In 6 of 6 places it took a host atom's site.", "r²SCAN": 2.02, "PBEsol": 2.03, "RPBE": 1.83}, {"member": "amorphous Ni₆₀Nb₄₀", "note": "In 5 of 6 places it took a host atom's site.", "r²SCAN": 1.41, "PBEsol": 1.43, "RPBE": 1.29}, {"member": "amorphous Ni₈₀P₂₀"}, {"member": "amorphous Pd₈₀Si₂₀", "note": "In 1 of 6 places it took a host atom's site. Its record has doubts on 5 of 6 places.", "r²SCAN": 1.0, "PBEsol": 1.08, "RPBE": 0.93}, {"member": "amorphous Ru₃₇Ta₃₇N₂₆", "note": "In 1 of 6 places it took a host atom's site.", "r²SCAN": 1.44, "PBEsol": 1.46, "RPBE": 1.34}, {"member": "amorphous Ru₄₆W₂₈N₂₆", "note": "In 1 of 6 places it took a host atom's site. Its record has doubts on 2 of 6 places.", "r²SCAN": 1.17, "PBEsol": 1.28, "RPBE": 1.09}, {"member": "amorphous Ru₅₀Ta₅₀", "note": "In 3 of 6 places it took a host atom's site.", "r²SCAN": 1.27, "PBEsol": 1.26, "RPBE": 1.2}, {"member": "amorphous Ru₅₀Ti₅₀", "note": "5 of 6 places gave a value. In 2 of 6 places it took a host atom's site. Its record has doubts on 4 of 6 places.", "r²SCAN": 1.19, "PBEsol": 1.21, "RPBE": 1.1}, {"member": "amorphous Ru₅₀Zr₅₀", "note": "In 1 of 6 places it took a host atom's site.", "r²SCAN": 0.99, "PBEsol": 1.02}, {"member": "amorphous Ru₇₀Ta₃₀", "note": "In 3 of 6 places it took a host atom's site. Its record has doubts on 1 of 6 places.", "r²SCAN": 1.75, "PBEsol": 1.84, "RPBE": 1.67}, {"member": "amorphous Ru₇₂B₂₈", "note": "In 3 of 6 places it took a host atom's site. Its record has doubts on 3 of 6 places.", "PBEsol": 1.97, "RPBE": 1.72}, {"member": "amorphous Ru₈₀P₂₀", "note": "In 1 of 6 places it took a host atom's site.", "r²SCAN": 1.2, "PBEsol": 1.34, "RPBE": 1.14}, {"member": "amorphous TaB₂", "note": "In 2 of 6 places it took a host atom's site.", "r²SCAN": 2.21, "PBEsol": 2.27, "RPBE": 2.08}, {"member": "amorphous TaC", "note": "Its record has doubts on 4 of 6 places.", "r²SCAN": 1.38, "PBEsol": 1.32, "RPBE": 1.27}, {"member": "amorphous TaN", "note": "Its record has doubts on 2 of 6 places.", "r²SCAN": 1.61, "PBEsol": 1.69, "RPBE": 1.45}, {"member": "amorphous Ta₂N", "note": "In 1 of 6 places it took a host atom's site. Its record has doubts on 2 of 6 places.", "r²SCAN": 1.44, "PBEsol": 1.5, "RPBE": 1.34}, {"member": "amorphous Ta₃₆Si₁₄N₅₀", "note": "Its record has doubts on 2 of 6 places.", "r²SCAN": 1.38, "PBEsol": 1.29, "RPBE": 1.29}, {"member": "amorphous Ta₃₉Al₁₄N₄₇", "note": "In 2 of 6 places it took a host atom's site.", "r²SCAN": 1.31, "PBEsol": 1.42, "RPBE": 1.22}, {"member": "amorphous Ta₄N", "r²SCAN": 2.13, "PBEsol": 2.07, "RPBE": 1.97}, {"member": "amorphous Ta₄N₅", "note": "Its record has doubts on 2 of 6 places.", "r²SCAN": 1.28, "PBEsol": 1.16, "RPBE": 1.17}, {"member": "amorphous Ta₄₀W₃₅Si₂₅", "note": "Its record has doubts on 3 of 6 places.", "r²SCAN": 1.38, "PBEsol": 1.35, "RPBE": 1.3}, {"member": "amorphous Ta₅₀C₂₅N₂₅", "note": "Its record has doubts on 2 of 6 places.", "r²SCAN": 2.05, "PBEsol": 2.04, "RPBE": 1.88}, {"member": "amorphous Ta₅₀N₃₂O₁₈", "note": "Its record has doubts on 4 of 6 places.", "r²SCAN": 1.69, "PBEsol": 1.56, "RPBE": 1.48}, {"member": "amorphous Ta₅₀Si₂₀N₃₀", "note": "In 3 of 6 places it took a host atom's site.", "r²SCAN": 1.4, "PBEsol": 1.39, "RPBE": 1.26}, {"member": "amorphous Ta₇₅Si₂₅", "note": "Its record has doubts on 1 of 6 places.", "r²SCAN": 1.07, "PBEsol": 0.99, "RPBE": 0.97}, {"member": "amorphous TiB₂", "note": "In 2 of 6 places it took a host atom's site. Its record has doubts on 4 of 6 places.", "r²SCAN": 2.27, "PBEsol": 2.27, "RPBE": 2.16}, {"member": "amorphous TiN", "note": "Its record has doubts on 1 of 4 places.", "r²SCAN": 1.77, "RPBE": 1.62}, {"member": "amorphous TiSi", "note": "In 1 of 6 places it took a host atom's site. Its record has doubts on 1 of 6 places.", "r²SCAN": 1.37, "PBEsol": 1.4, "RPBE": 1.27}, {"member": "amorphous Ti₃₅Al₁₅N₅₀", "r²SCAN": 1.43, "PBEsol": 1.33, "RPBE": 1.26}, {"member": "amorphous Ti₃₅Si₂₂N₄₃"}, {"member": "amorphous Ti₃₇Al₂₇C₃₆", "note": "In 1 of 6 places it took a host atom's site. Its record has doubts on 1 of 6 places.", "r²SCAN": 1.0, "PBEsol": 1.07, "RPBE": 0.93}, {"member": "amorphous Ti₃₈B₂₅N₃₇", "note": "In 1 of 6 places it took a host atom's site.", "r²SCAN": 1.62, "PBEsol": 1.56, "RPBE": 1.47}, {"member": "amorphous Ti₄₂C₁₇N₄₁", "r²SCAN": 1.28, "PBEsol": 1.22, "RPBE": 1.24}, {"member": "amorphous Ti₄₂Si₈N₅₀", "note": "Its record has doubts on 1 of 6 places.", "PBEsol": 0.98, "RPBE": 0.9}, {"member": "amorphous Ti₄₇N₃₃O₂₀", "r²SCAN": 1.27, "PBEsol": 1.26, "RPBE": 1.25}, {"member": "amorphous Ti₆₀Ni₄₀"}, {"member": "amorphous VN"}, {"member": "amorphous WN", "note": "Its record has doubts on 1 of 6 places.", "r²SCAN": 1.44, "PBEsol": 1.41, "RPBE": 1.3}, {"member": "amorphous WSi₂", "note": "In 1 of 6 places it took a host atom's site.", "r²SCAN": 1.37, "PBEsol": 1.39, "RPBE": 1.28}, {"member": "amorphous W₂C", "note": "In 2 of 6 places it took a host atom's site. Its record has doubts on 2 of 6 places.", "r²SCAN": 1.97, "PBEsol": 2.04, "RPBE": 1.9}, {"member": "amorphous W₂N", "note": "Its record has doubts on 1 of 6 places.", "PBEsol": 1.72, "RPBE": 1.66}, {"member": "amorphous W₃₆Si₁₄N₅₀", "note": "Its record has doubts on 1 of 6 places.", "r²SCAN": 1.05, "PBEsol": 1.03, "RPBE": 1.0}, {"member": "amorphous W₃₉Si₂₃N₃₈", "note": "In 1 of 6 places it took a host atom's site. Its record has doubts on 4 of 6 places.", "r²SCAN": 1.74, "PBEsol": 1.81}, {"member": "amorphous W₄N", "note": "In 1 of 6 places it took a host atom's site. Its record has doubts on 2 of 6 places.", "r²SCAN": 1.72, "PBEsol": 1.68, "RPBE": 1.63}, {"member": "amorphous W₅₀Si₂₀N₃₀", "note": "In 1 of 6 places it took a host atom's site. Its record has doubts on 1 of 6 places.", "r²SCAN": 1.46, "RPBE": 1.33}, {"member": "amorphous W₆₄B₂₀N₁₆", "note": "In 2 of 6 places it took a host atom's site. Its record has doubts on 1 of 6 places.", "r²SCAN": 2.21, "PBEsol": 2.24, "RPBE": 2.07}, {"member": "amorphous ZrB₂", "note": "In 1 of 6 places it took a host atom's site. Its record has doubts on 1 of 6 places.", "r²SCAN": 1.87, "PBEsol": 2.0, "RPBE": 1.81}, {"member": "amorphous Zr₄₁Si₁₁N₄₈", "r²SCAN": 1.16, "PBEsol": 1.27, "RPBE": 1.1}]}, {"quantity": "the mean energy at that hop's top, against the guest's element, in eV", "methods_and_checks": [{"for": ["amorphous Al₆₀Ti₄₀", "amorphous Co₅₀Ta₅₀", "amorphous Co₅₀Ti₅₀", "amorphous Co₅₀Zr₅₀", "amorphous Co₅₅W₄₅", "amorphous Cu₅₀Ta₅₀", "amorphous Cu₅₀Zr₅₀", "amorphous Ir₄₅Ta₅₅", "amorphous Ni₅₀Ta₅₀", "amorphous Ni₅₀Zr₅₀", "amorphous Ni₅₅W₄₅", "amorphous Ni₆₀Nb₄₀", "amorphous Ru₅₀Ta₅₀", "amorphous Ru₅₀Ti₅₀", "amorphous Ru₅₀Zr₅₀", "amorphous Ru₇₀Ta₃₀", "amorphous Ti₆₀Ni₄₀"], "about": "Plane-wave PAW DFT, on paths that a learned potential proposed, in cells of 100 to 120 atoms that learned potentials quenched. The other methods are single points on them, and PBEsol's and RPBE's are scaled to their own volumes. This missed its check. In 16 scored cases in glasses of metals alone, the main method's mean barrier was on average 48% from the measured activation energy of diffusion (Hahn et al., 1987; Dörner and Mehrer, 1991; Sharma et al., 1994; Faupel et al., 2003; Rigoni et al., 2024), and too low in all, where our mark was 20%. So these single hops' barriers and rates shouldn't be taken for those of long-range diffusion. Changes between guests in one glass were off by a mean of 0.18 eV, or 65% of their measured size, and 8 of the 8 over 0.3 eV had the right sign. Ag's mean barrier in CuZr was 32% over a doubtful measurement that we had set aside beforehand. No solution energy was checked. Sites differ, so in nitrides and carbides a case's mean solution energy has a standard error of about 0.24 eV (34% of its typical size), and its mean barrier one of 0.23 eV (18%). In other hosts those are 0.16 eV (26%) and 0.18 eV (16%)."}, {"for": ["amorphous Co₂₀Fe₆₀B₂₀", "amorphous Co₆₉W₁₄P₁₇", "amorphous Ni₈₀P₂₀", "amorphous Pd₈₀Si₂₀", "amorphous Ru₇₂B₂₈", "amorphous Ru₈₀P₂₀"], "about": "Plane-wave PAW DFT, on paths that a learned potential proposed, in cells of 100 to 120 atoms that learned potentials quenched. The other methods are single points on them, and PBEsol's and RPBE's are scaled to their own volumes. This missed its check. In 16 scored cases in Pd–Cu–Si and Fe–Ni–B glasses, the main method's mean barrier was on average 58% from the measured activation energy of diffusion (as tabulated by Faupel et al., Rev. Mod. Phys., 2003), and too low in all, where our mark was 25%. So these single hops' barriers and rates shouldn't be taken for those of long-range diffusion. Changes between guests in one glass were off by a mean of 0.84 eV, or 95% of their measured size, and 29 of the 45 over 0.3 eV had the right sign. No solution energy was checked. Sites differ, so in nitrides and carbides a case's mean solution energy has a standard error of about 0.24 eV (34% of its typical size), and its mean barrier one of 0.23 eV (18%). In other hosts those are 0.16 eV (26%) and 0.18 eV (16%)."}, {"for": ["amorphous Hf₄₁Si₁₁N₄₈", "amorphous MoN", "amorphous Mo₂C", "amorphous Mo₃₆Si₁₈N₄₆", "amorphous NbN", "amorphous Ru₃₇Ta₃₇N₂₆", "amorphous Ru₄₆W₂₈N₂₆", "amorphous TaB₂", "amorphous TaC", "amorphous TaN", "amorphous Ta₂N", "amorphous Ta₃₆Si₁₄N₅₀", "amorphous Ta₃₉Al₁₄N₄₇", "amorphous Ta₄N", "amorphous Ta₄N₅", "amorphous Ta₄₀W₃₅Si₂₅", "amorphous Ta₅₀C₂₅N₂₅", "amorphous Ta₅₀N₃₂O₁₈", "amorphous Ta₅₀Si₂₀N₃₀", "amorphous Ta₇₅Si₂₅", "amorphous TiB₂", "amorphous TiN", "amorphous TiSi", "amorphous Ti₃₅Al₁₅N₅₀", "amorphous Ti₃₅Si₂₂N₄₃", "amorphous Ti₃₇Al₂₇C₃₆", "amorphous Ti₃₈B₂₅N₃₇", "amorphous Ti₄₂C₁₇N₄₁", "amorphous Ti₄₂Si₈N₅₀", "amorphous Ti₄₇N₃₃O₂₀", "amorphous VN", "amorphous WN", "amorphous WSi₂", "amorphous W₂C", "amorphous W₂N", "amorphous W₃₆Si₁₄N₅₀", "amorphous W₃₉Si₂₃N₃₈", "amorphous W₄N", "amorphous W₅₀Si₂₀N₃₀", "amorphous W₆₄B₂₀N₁₆", "amorphous ZrB₂", "amorphous Zr₄₁Si₁₁N₄₈"], "about": "Plane-wave PAW DFT, on paths that a learned potential proposed, in cells of 100 to 120 atoms that learned potentials quenched. The other methods are single points on them, and PBEsol's and RPBE's are scaled to their own volumes. This missed its check. It rests on three loose measurements of Cu's activation energy, with a mark of 25% on average. The last probably includes the energy of solution, and our mean top over the element is 58% under it. We found no value that we could use for amorphous Ta–N, Ta–Si–N, Ti–Si–N, W–N or a carbide. In 32 scored cases in metallic glasses the same barrier was on average 53% off, and too low in all. So these single hops' barriers and rates shouldn't be taken for those of long-range diffusion. No solution energy was checked. Sites differ, so in nitrides and carbides a case's mean solution energy has a standard error of about 0.24 eV (34% of its typical size), and its mean barrier one of 0.23 eV (18%). In other hosts those are 0.16 eV (26%) and 0.18 eV (16%)."}]}]}